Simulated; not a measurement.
{"formula": "Na4Mg3H10", "space_group": "I4/mmm", "property": "lattice thermal conductivity", "of": {"temperature_K": 300}, "method": {"name": "harmonic phonons by finite displacements in r²SCAN", "program": "Our DFT code for the forces and phonopy 4.13 for the interpolation, with our own scripts for the force constants and sums", "known_error": "In our tests of r²SCAN, 11 of 136 crystals with a measured structure had an imaginary mode, and in 7 crystals whose lowest mode was at 20i to 73i cm⁻¹, VASP's lay within 9 cm⁻¹ of it."}, "notes": ["Wavevectors q are in the reciprocal axes of the conventional cell.", "The remaining notes are on the crystal's structure and ground state.", "The gap in r²SCAN is typically 20 to 30% too narrow, by our tests."], "values": {"conductivity_W_per_m_K": null}, "structure": {"cell": {"a": 3.81, "c": 27.282}, "sites": [["Na", "4e", 0, 0, 0.2951], ["Na", "4e", 0, 0, 0.4303], ["Mg", "2a", 0, 0, 0], ["Mg", "4e", 0, 0, 0.1413], ["H", "4c", 0, 0.5, 0], ["H", "4e", 0, 0, 0.0704], ["H", "4e", 0, 0, 0.2129], ["H", "8g", 0, 0.5, 0.1402]], "relaxed_in": "r²SCAN", "starting_structure": "a calculated one from the Alexandria database"}, "ground_state": {"method": "r²SCAN", "program": "our DFT code", "energy_above_hull_meV_per_atom": 17, "magnetic_order": "none"}, "notes_on_the_results": {"notes": ["No conductivity was calculated, since the Boltzmann equation needs every phonon to be real.", "There are imaginary modes at 2 of the 4 wavevectors that were calculated. The lowest calculated mode is 414i cm⁻¹ at q = (1/2, 1/2, 0). It has 100% of its kinetic energy on H, and moves the atoms mostly perpendicular to c. H moves furthest. So the crystal would distort at 0 K, unless zero-point motion prevents it. Heat can make such a structure stable, which harmonic phonons can't show."]}, "run_times": {"this_property": ["Our DFT code, r²SCAN single point, 17 runs (17 atoms, 72 k-points): 10 to 20 s each on 4 vCPUs, summing to 3.8 min.", "Our DFT code, r²SCAN single point, 35 runs (34 atoms, 36 k-points): 6 to 12 s each on 16 vCPUs (AMD EPYC), summing to 5.0 min.", "Our DFT code, r²SCAN DFPT permittivity and Born charges with their ground state (17 atoms, 49 k-points, further k-points of its own for the field's response): 8 s on 16 vCPUs (AMD EPYC).", "phonopy, phonon spectrum and thermal properties from given force constants (17 atoms): 5 s on 4 vCPUs (AMD EPYC).", "phonopy, phonon density of states from given force constants (17 atoms): 3 s on 4 vCPUs (AMD EPYC).", "Together these used 98 vCPU-minutes."]}}